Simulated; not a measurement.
{"formula": "Ba2BiMnO6", "space_group": "Fm-3m", "property": "electric field gradients and quadrupole couplings", "method": {"name": "r²SCAN+U (U = 1.7 eV on Mn)", "program": "dft", "known_error": "In our tests on 74 crystals, none a known magnet or with a U, 83 quadrupole couplings lay typically 10% from the measured ones, but small ones can be far off, and in four salts with nearly degenerate d orbitals Fe's Mössbauer splittings were mostly 1.6 to 3 times too large."}, "notes": ["The gradients are for atoms at rest. Vzz is the tensor's principal value of largest size. A coupling is the size of eQVzz/h, for the isotope's tabulated quadrupole moment Q (Stone, IAEA, INDC(NDS)-0833, 2021).", "Spin–orbit coupling is left out, which can move the gradients at and beside Bi. In our tests it moved some heavy elements' by next to nothing, and Bi's in Bi₂Se₃ by over half.", "The gradients are those of the magnetic state, whose order, uneven filling of the orbitals or slight distortion can give a site a gradient or an asymmetry that the structure's symmetry forbids. Where it makes a site's atoms differ, the largest is given. An NQR line leaves out the hyperfine field of that order, which would split it.", "The remaining notes are on the crystal's structure and ground state.", "r²SCAN+U can choose the wrong magnetic order, or give one to a crystal that really has none."], "caution": "Some of these results are doubtful; see the notes after them.", "values": {"sites": {"Ba": {"Vzz_1e21_V_per_m2": 0.06, "asymmetry": 0.0, "isotope": "137Ba", "quadrupole_coupling_size_MHz": 0.369, "highest_NQR_line_MHz": 0.184}, "Bi": {"Vzz_1e21_V_per_m2": null}, "Mn": {"Vzz_1e21_V_per_m2": 0.0}, "O": {"Vzz_1e21_V_per_m2": 13.3, "asymmetry": 0.0, "Vzz_axis": "along ⟨100⟩ (along its bonds to Bi and Mn)", "isotope": "17O", "quadrupole_coupling_size_MHz": 8.21, "highest_NQR_line_MHz": 2.46}}}, "structure": {"cell": {"a": 8.247}, "sites": [["Ba", "8c", 0.25, 0.25, 0.25], ["Bi", "4a", 0, 0, 0], ["Mn", "4b", 0.5, 0.5, 0.5], ["O", "24e", 0.2608, 0, 0]], "relaxed_in": "r²SCAN+U (U = 1.7 eV on Mn)", "starting_structure": "a calculated one from the Alexandria database"}, "ground_state": {"method": "r²SCAN+U", "program": "dft", "energy_above_hull_meV_per_atom": 52, "magnetic_order": "antiferromagnetic"}, "notes_on_the_results": {"notes": ["In 10²¹ V/m², Vzz comes out as −1.81 (asymmetry 0.00) at Bi. That isn't given as a value, since this run lacks the harder PAW data that we use for that element.", "Among the atoms of O, Vzz lies along 3 different directions.", "By Löwdin's projections, O's p orbital along the axis of Vzz holds 1.45 electrons, and the two across it 1.78 each on average. These counts move charge from anions to cations, so they compare only between sites with like neighbours, and to about 0.03 electron. In our tests such counts followed large changes of a gradient, but not always those of about 10%.", "At Ba, a coarser mesh of k-points may change the gradient by up to a quarter, or by 0.04 × 10²¹ V/m² where it is small.", "The remaining notes are on the crystal's structure and ground state.", "The electrons with a U may settle in several states, and this is the lowest that a search found in this cell.", "The crystal comes out as a metal with its U, which suits insulators: a U favours moments, and an order of charges or orbitals that would open a gap can be missed."]}, "run_times": {"this_property": ["r²SCAN+U single point with electric field gradients, 2 runs (20 atoms, spin-polarised): 38 s (392 k-points) and 56 s (864 k-points) on 16 vCPUs (AMD EPYC).", "r²SCAN+U single point (20 atoms, 392 k-points, spin-polarised): 40 s on 16 vCPUs (AMD EPYC).", "Together these used 36 vCPU-minutes."]}}